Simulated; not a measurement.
{"material": "amorphous SiO₂/largely crystalline HfO₂ with an oxide layer of 75% U and 25% Te", "family": "dipole layers between amorphous silica and largely crystalline hafnia", "design": {"dopant": "Te", "codopant": "U", "share": 75}, "added_cations_1e14_per_cm2": {"Te": 1.81, "U": 5.44}, "method": "Learned potentials made this structure. NEP89 quenched the two films, and PET-MAD relaxed them, and then, with every mass set to 25 u, melted the middle of the stack at 5000 K, held it at 3200 K for 4.5 ps, cooled it to 1400 K in 9 ps and then to 100 K, and relaxed it. r²SCAN at 500 eV (PAW, Γ point, dipole correction) then relaxed it for up to 12 steps, towards 0.12 eV/Å. Atoms tagged 0 stayed where the potentials put them, and those tagged 2 moved as one body. The undoped stacks' and crystalline oxides' values were calculated beforehand in the DFT code, with the same PAW files. A threshold shift is the vacuum step of a blank, which is the same stack with a layer of HfO₂, less this stack's.", "check_against_measurements": "This method missed its check: for six elements, differences between mean shifts were 0.32 V off, where 0.25 was allowed and predicting no change gives 0.44. That supports a large change's direction, and not its size. The other quantities are unchecked. No measured shift was compared for Te. No measured shift was compared for U.", "limits": "There is no silicon channel, gate metal or fixed charge, and the layer was put at the interface by hand. The potentials have no explicit long-range electrostatics. PET-MAD's energies favour large dipoles more than r²SCAN's do, so it probably exaggerates differences between layers. The slab's free faces can set its gap. The melt's height is fixed by an assumed volume for each oxide, which the added thickness mostly repeats.", "note": "This is one small glass. Its step scatters from glass to glass by 0.6 to 1.2 V, depending on the layer, so only the mean of many is a prediction. A state's shares are as the DFT code divides it among the atoms, and another division would give other shares.", "zero_of_the_shifts": "The blank only adds HfO₂ to HfO₂, which should shift nothing, yet its vacuum step lies 0.26 ± 0.05 V from that of the stack with no layer, for an unknown cause. So the zero of these shifts is unsure by about that much, and those from the blank were mostly more negative than the measured ones.", "threshold_shift_of_all_cells_V": {"mean": -0.305, "standard_error": 0.071, "cells": 121, "mean_from_the_stack_with_no_layer": -0.029}, "r2SCAN": {"vacuum_step_hafnia_less_silica_eV": -1.03, "slab_gap_eV": 1.654, "highest_filled_state_shares": {"Si": 0.0, "O": 0.68, "Hf": 0.01, "U": 0.2, "Te": 0.11}, "lowest_empty_state_shares": {"Si": 0.0, "O": 0.08, "Hf": 0.0, "U": 0.92, "Te": 0.0}, "threshold_shift_V": -0.748, "largest_force_left_eV_per_angstrom": 0.437, "dopants": {"Te": {"effective_coordination_number": 3.52, "oxygen_bond_angstrom": 1.939, "share_of_its_oxygens_on_Si": 0.25, "share_of_its_oxygens_on_Hf": 0.25}, "U": {"effective_coordination_number": 3.95, "oxygen_bond_angstrom": 1.973, "share_of_its_oxygens_on_Si": 0.29, "share_of_its_oxygens_on_Hf": 0.29}}, "Si_O_Si_bridges": 42, "oxygens_on_one_Si": 12, "O_O_bonds": 0}, "structure_from_the_learned_potentials": {"cell_angstrom": [10.5, 10.5, 30.0], "elements": "Si O O Si O O O O O O O O O O Si O O O O Si O Si O Si O O O Si O O Si O Si Si O O O O O Si O O Si Si Si Si Si O O O O O O Si Si O O O Si Si Si Si O O O O O O Si Si O O O O O Hf O O Hf Hf O O O Hf Hf O Hf O Hf O O Hf O O O O O O O O O O Hf Hf O Hf O Hf Hf Hf O O Hf O O O O O O O O Hf O O O O O O Hf O O Hf O Hf Hf O Hf O Hf Hf Hf O O O O O O U O O U Te O O O O O O O O O O U O O U O O U O O O U Te", "tags": "011000001100101101111111010100100110011011101011111001101100001100000110122221121212221222111222221221211121111121112211121121211222111122212122111111111111111111111111111111", "positions_angstrom": [[5.218, 5.362, 7.779], [1.516, 6.084, 10.955], [8.432, 3.849, 9.139], [4.324, 3.213, 5.89], [1.137, 1.319, 5.706], [6.629, 0.207, 5.908], [0.399, 10.289, 7.86], [4.559, 6.758, 7.22], [0.544, 4.247, 9.334], [9.04, 7.463, 19.328], [2.836, 3.386, 5.248], [2.194, 7.564, 6.436], [0.754, 8.345, 9.873], [7.838, 1.337, 8.025], [1.048, 2.747, 9.026], [9.611, 6.267, 9.805], [4.456, 1.588, 6.019], [8.822, 9.176, 9.382], [10.112, 7.443, 12.144], [7.936, 1.198, 11.953], [5.321, 5.275, 9.387], [4.599, 9.735, 9.21], [3.862, 0.202, 10.267], [3.167, 0.754, 16.622], [0.028, 6.51, 5.287], [7.744, 10.075, 11.71], [10.154, 7.907, 7.441], [0.249, 7.019, 10.706], [5.563, 3.87, 5.014], [4.366, 4.037, 7.312], [3.478, 1.691, 10.783], [4.326, 9.26, 6.067], [7.028, 4.199, 5.716], [9.628, 4.925, 8.908], [7.583, 7.601, 11.264], [3.38, 8.829, 8.432], [7.637, 2.713, 5.924], [2.677, 7.124, 12.974], [4.489, 2.882, 10.357], [1.472, 2.885, 5.984], [3.842, 5.174, 11.571], [5.99, 9.077, 9.835], [2.763, 8.24, 14.131], [0.607, 7.782, 6.117], [2.468, 5.72, 12.214], [0.201, 0.11, 6.238], [7.542, 9.019, 10.438], [6.268, 4.286, 11.708], [8.77, 0.555, 16.203], [3.559, 2.137, 17.407], [3.468, 1.541, 12.398], [1.792, 2.91, 7.576], [9.182, 0.542, 5.927], [4.983, 4.403, 10.728], [8.553, 2.225, 9.171], [9.522, 5.233, 7.337], [6.79, 1.799, 12.934], [2.01, 2.146, 10.191], [10.381, 8.952, 8.673], [7.81, 1.194, 6.424], [5.103, 0.162, 6.46], [3.623, 8.076, 7.006], [10.153, 1.901, 9.104], [7.751, 1.787, 10.472], [5.194, 0.178, 8.068], [0.514, 9.245, 5.403], [6.644, 5.122, 7.011], [0.252, 3.848, 5.511], [9.777, 5.136, 5.75], [2.799, 0.832, 13.707], [10.221, 9.923, 14.054], [8.309, 4.967, 5.028], [0.253, 9.887, 21.344], [5.477, 8.495, 23.162], [5.478, 5.776, 22.977], [1.98, 7.031, 24.559], [1.979, 5.777, 22.977], [3.417, 5.11, 16.417], [8.934, 6.062, 20.811], [5.475, 1.775, 24.55], [7.137, 1.884, 21.092], [3.725, 0.482, 24.915], [3.655, 1.046, 15.051], [7.226, 9.613, 23.447], [0.227, 4.368, 23.465], [1.974, 3.25, 23.168], [3.569, 8.798, 19.164], [7.224, 2.922, 24.985], [8.974, 1.775, 24.553], [8.977, 3.254, 23.172], [1.373, 1.69, 13.79], [2.003, 0.817, 20.859], [7.22, 4.593, 21.322], [7.226, 8.177, 24.981], [1.97, 0.527, 22.964], [8.981, 5.781, 22.983], [8.974, 0.528, 22.964], [1.979, 8.497, 23.161], [3.984, 10.039, 17.366], [0.224, 2.922, 24.986], [5.475, 0.524, 22.963], [5.46, 9.414, 19.579], [3.727, 4.365, 23.457], [7.436, 8.739, 19.515], [0.299, 4.663, 21.226], [5.385, 5.725, 20.86], [3.728, 8.179, 24.98], [2.055, 6.032, 20.782], [0.149, 3.341, 19.659], [3.59, 3.207, 19.047], [7.306, 9.833, 21.303], [3.638, 4.657, 21.357], [5.478, 7.029, 24.56], [3.672, 9.947, 21.307], [1.814, 7.428, 19.112], [3.975, 1.868, 20.53], [7.224, 0.481, 24.92], [3.73, 5.734, 24.932], [1.821, 2.266, 19.407], [7.139, 9.342, 17.577], [0.28, 7.147, 21.095], [3.728, 9.614, 23.443], [0.226, 1.9, 21.228], [0.404, 6.242, 17.028], [7.228, 5.734, 24.937], [6.96, 7.03, 20.599], [8.978, 8.5, 23.169], [9.197, 7.553, 14.867], [0.2, 8.661, 19.687], [5.477, 3.249, 23.166], [0.235, 5.734, 24.94], [1.974, 1.775, 24.552], [0.117, 3.59, 17.609], [5.513, 0.566, 20.806], [9.001, 0.821, 20.925], [7.782, 3.212, 17.419], [0.229, 9.615, 23.445], [0.222, 0.48, 24.921], [8.98, 7.032, 24.566], [7.29, 3.289, 19.588], [7.226, 4.368, 23.462], [1.601, 0.328, 16.389], [3.725, 2.923, 24.981], [0.232, 8.178, 24.979], [1.901, 9.964, 19.367], [9.024, 2.165, 19.415], [9.681, 4.524, 12.457], [8.339, 7.291, 13.182], [8.882, 4.695, 19.382], [6.284, 2.204, 15.546], [0.173, 3.181, 13.183], [6.12, 3.528, 13.571], [6.333, 6.747, 16.874], [6.202, 1.521, 18.762], [1.658, 7.989, 15.3], [3.902, 7.107, 20.508], [9.831, 3.422, 15.12], [3.9, 7.472, 17.635], [0.044, 8.882, 17.5], [5.424, 4.301, 19.343], [5.992, 9.982, 15.384], [7.484, 4.604, 14.128], [2.23, 6.302, 17.124], [2.576, 9.734, 13.48], [1.828, 4.566, 13.149], [0.005, 9.494, 15.766], [2.224, 4.822, 19.103], [9.057, 9.992, 19.426], [7.028, 1.065, 16.855], [6.689, 7.548, 14.002], [4.172, 8.001, 14.852], [9.381, 1.639, 12.51], [5.777, 8.304, 16.159], [9.184, 4.335, 16.674]]}, "structure_after_r2SCAN": {"cell_angstrom": [10.5, 10.5, 30.0], "elements": "Si O O Si O O O O O O O O O O Si O O O O Si O Si O Si O O O Si O O Si O Si Si O O O O O Si O O Si Si Si Si Si O O O O O O Si Si O O O Si Si Si Si O O O O O O Si Si O O O O O Hf O O Hf Hf O O O Hf Hf O Hf O Hf O O Hf O O O O O O O O O O Hf Hf O Hf O Hf Hf Hf O O Hf O O O O O O O O Hf O O O O O O Hf O O Hf O Hf Hf O Hf O Hf Hf Hf O O O O O O U O O U Te O O O O O O O O O O U O O U O O U O O O U Te", "tags": "011000001100101101111111010100100110011011101011111001101100001100000110122221121212221222111222221221211121111121112211121121211222111122212122111111111111111111111111111111", "positions_angstrom": [[5.218, 5.362, 7.779], [1.592, 6.131, 10.85], [8.438, 3.863, 9.106], [4.324, 3.213, 5.89], [1.137, 1.319, 5.706], [6.629, 0.207, 5.908], [0.399, 10.289, 7.86], [4.559, 6.758, 7.22], [0.553, 4.261, 9.33], [9.188, 7.354, 19.005], [2.836, 3.386, 5.248], [2.194, 7.564, 6.436], [0.731, 8.365, 9.899], [7.838, 1.337, 8.025], [1.057, 2.764, 9.022], [9.615, 6.272, 9.795], [4.456, 1.588, 6.019], [8.813, 9.158, 9.385], [10.13, 7.27, 12.174], [7.952, 1.231, 11.905], [5.367, 5.31, 9.369], [4.612, 9.717, 9.201], [3.852, 0.208, 10.221], [3.246, 0.723, 16.429], [0.028, 6.51, 5.287], [7.699, 10.143, 11.655], [10.154, 7.907, 7.441], [0.259, 7.008, 10.701], [5.563, 3.87, 5.014], [4.366, 4.037, 7.312], [3.551, 1.724, 10.684], [4.326, 9.26, 6.067], [7.028, 4.199, 5.716], [9.635, 4.934, 8.902], [7.592, 7.638, 11.351], [3.38, 8.829, 8.432], [7.637, 2.713, 5.924], [2.881, 7.107, 12.844], [4.582, 2.868, 10.197], [1.472, 2.885, 5.984], [3.864, 5.064, 11.486], [5.986, 9.047, 9.832], [2.946, 8.264, 13.96], [0.607, 7.782, 6.117], [2.539, 5.728, 12.095], [0.201, 0.11, 6.238], [7.54, 9.02, 10.459], [6.336, 4.284, 11.63], [8.895, 0.678, 15.755], [3.663, 2.069, 17.23], [3.628, 1.635, 12.3], [1.792, 2.91, 7.576], [9.182, 0.542, 5.927], [5.057, 4.372, 10.656], [8.563, 2.245, 9.146], [9.522, 5.233, 7.337], [6.861, 1.902, 12.896], [2.047, 2.198, 10.186], [10.381, 8.952, 8.673], [7.81, 1.194, 6.424], [5.103, 0.162, 6.46], [3.623, 8.076, 7.006], [10.167, 1.913, 9.113], [7.76, 1.855, 10.451], [5.194, 0.178, 8.068], [0.514, 9.245, 5.403], [6.644, 5.122, 7.011], [0.252, 3.848, 5.511], [9.777, 5.136, 5.75], [2.94, 0.841, 13.541], [10.512, 9.908, 13.784], [8.309, 4.967, 5.028], [0.374, 9.794, 21.026], [5.613, 8.401, 22.839], [5.614, 5.682, 22.655], [2.116, 6.937, 24.236], [2.115, 5.683, 22.655], [3.593, 5.052, 16.105], [9.073, 5.996, 20.51], [5.611, 1.681, 24.228], [7.236, 1.798, 20.759], [3.861, 0.388, 24.593], [3.765, 1.062, 14.89], [7.362, 9.519, 23.125], [0.363, 4.274, 23.142], [2.11, 3.156, 22.846], [3.695, 8.756, 18.998], [7.359, 2.829, 24.662], [9.11, 1.682, 24.231], [9.112, 3.16, 22.85], [1.493, 1.659, 13.617], [2.128, 0.762, 20.564], [7.368, 4.518, 21.003], [7.362, 8.083, 24.659], [2.106, 0.433, 22.642], [9.117, 5.688, 22.661], [9.109, 0.434, 22.642], [2.115, 8.404, 22.838], [4.074, 9.957, 17.094], [0.36, 2.828, 24.664], [5.611, 0.431, 22.641], [5.607, 9.366, 19.206], [3.862, 4.271, 23.135], [7.558, 8.601, 19.102], [0.447, 4.581, 20.918], [5.539, 5.683, 20.559], [3.864, 8.085, 24.657], [2.189, 5.944, 20.481], [0.242, 3.218, 19.399], [3.756, 3.197, 18.825], [7.434, 9.721, 20.951], [3.779, 4.554, 21.012], [5.614, 6.935, 24.238], [3.808, 9.833, 20.964], [1.958, 7.381, 18.754], [4.138, 1.77, 20.254], [7.359, 0.387, 24.598], [3.866, 5.64, 24.61], [1.991, 2.288, 19.223], [7.315, 9.67, 17.286], [0.432, 7.071, 20.761], [3.864, 9.52, 23.121], [0.325, 1.786, 20.924], [0.705, 5.855, 16.463], [7.364, 5.64, 24.615], [7.113, 6.965, 20.33], [9.114, 8.406, 22.847], [9.273, 7.625, 14.697], [0.321, 8.589, 19.362], [5.613, 3.156, 22.843], [0.371, 5.641, 24.618], [2.109, 1.681, 24.229], [0.268, 3.421, 17.358], [5.667, 0.482, 20.498], [9.101, 0.686, 20.602], [8.01, 3.185, 17.14], [0.364, 9.522, 23.123], [0.358, 0.387, 24.598], [9.116, 6.938, 24.243], [7.421, 3.241, 19.284], [7.362, 4.274, 23.14], [1.685, 0.308, 16.194], [3.86, 2.829, 24.659], [0.368, 8.084, 24.657], [2.02, 9.924, 19.07], [9.114, 2.056, 19.127], [9.722, 4.405, 12.234], [8.328, 6.899, 13.179], [9.048, 4.622, 19.074], [6.392, 2.517, 15.282], [0.278, 3.133, 13.0], [6.153, 3.598, 13.51], [6.739, 7.295, 17.284], [6.325, 1.571, 18.373], [1.804, 8.038, 15.093], [4.012, 7.044, 20.262], [9.928, 3.517, 14.872], [4.164, 7.398, 17.444], [0.135, 8.744, 17.185], [5.588, 4.284, 19.037], [6.1, 10.126, 15.162], [7.531, 4.782, 13.923], [2.496, 6.319, 16.866], [2.817, 9.741, 13.261], [1.831, 4.589, 13.013], [0.094, 9.488, 15.497], [2.43, 4.835, 18.752], [9.184, 9.868, 19.096], [7.207, 1.214, 16.514], [6.799, 7.491, 14.085], [4.323, 8.024, 14.766], [9.439, 1.615, 12.43], [5.847, 8.506, 16.118], [9.457, 4.396, 16.509]]}, "run_times": ["melt and quench of 2 cells with the learned potential PET-MAD, 64 runs (174 atoms): 2,227 to 6,177 s each on 4 vCPUs (AMD EPYC, Intel Xeon).", "r²SCAN relaxation, 127 runs (174 atoms): 573 to 6,241 s each on 16 vCPUs (AMD EPYC, Intel Xeon).", "HSE06 single point, 4 runs (174 atoms): 844 to 1,177 s each on 16 vCPUs (AMD EPYC)."]}